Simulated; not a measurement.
{"formula": "Ti6TaIn5", "space_group": "Cmmm", "property": "plasma frequency and Fermi velocity", "method": {"name": "r²SCAN", "program": "The DFT code and BoltzTraP2 26.3.1", "known_error": "In our tests on 28 metals, its plasma frequencies missed the measured ones by 13% in the median and were mostly too high, most of all in the magnets Fe and FeSn, at 1.7 and 2.6 times the measured."}, "notes": ["BoltzTraP2 interpolated the bands from 612 irreducible k-points. The sums over the Fermi surface are at 300 K, without spin–orbit coupling. The plasma frequency is Drude's, unscreened. All electrons are taken to have one mean free path λ, which isn't calculated. Correlations that make electrons heavier are left out.", "These are the figures of the magnetic order that is given, and can change much with that order.", "The remaining notes are on the crystal's structure and ground state.", "r²SCAN can give a metal moments that are too large, or that the real one lacks, and can choose the wrong order."], "caution": "The crystal's structure or ground state is in some doubt; see the notes after the results.", "structure": {"cell": {"a": 4.181, "b": 12.946, "c": 8.429}, "sites": [["Ti", "4k", 0, 0, 0.2387], ["Ti", "8n", 0, 0.3373, 0.2414], ["Ta", "2b", 0.5, 0, 0], ["In", "2c", 0.5, 0, 0.5], ["In", "4i", 0, 0.1625, 0], ["In", "4j", 0, 0.1674, 0.5]], "relaxed_in": "r²SCAN", "starting_structure": "a calculated one from the Alexandria database"}, "values": {"plasma_frequency_eV": 1.99, "rms_fermi_velocity_1e5_m_per_s": 2.4, "resistivity_times_mean_free_path_1e-16_ohm_m2": 34.7, "lowest_plasma_frequency_eV": 1.27, "highest_plasma_frequency_eV": 2.47, "resistivity_times_mean_free_path_along_best_axis_1e-16_ohm_m2": 22.9, "resistivity_times_mean_free_path_along_worst_axis_1e-16_ohm_m2": 76.0}, "ground_state": {"method": "r²SCAN", "program": "dft", "energy_above_hull_meV_per_atom": 41, "magnetic_order": "antiferromagnetic", "kind_of_order_is_decided_in_this_method": false}, "notes_on_the_results": {"notes": ["The plasma frequency is 2.47 eV along a, 2.04 along b and 1.27 along c, with a root mean square of 1.99. On their own k-mesh, these sums have 0.50 states per eV and atom at the Fermi level.", "The resistivity times λ is 22.9 × 10⁻¹⁶ Ω m² along a, 33.8 along b and 76.0 along c, with a harmonic mean of 34.7.", "The remaining notes are on the crystal's structure and ground state.", "The magnetic order is undecided, since the lowest states are too close to rank with confidence."]}, "run_times": {"this_property": ["r²SCAN single point with band energies, 8 runs (24 atoms, 192 k-points, spin-polarised): from 46 s (bands at 96 k-points) to 4.5 min (bands at 320 k-points) on 16 vCPUs, summing to 15 min.", "BoltzTraP2, band interpolation and Boltzmann transport, 4 runs (24 atoms): from 4 s (28 bands, 48 irreducible k-points) to 8 s (28 bands, 612 irreducible k-points) on 4 vCPUs (AMD EPYC), summing to 22 s.", "Together these used 4.1 vCPU-hours."]}}